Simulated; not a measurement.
{"formula": "SrGaSn2", "space_group": "C2/c", "property": "plasma frequency and Fermi velocity", "method": {"name": "r²SCAN", "program": "The DFT code and BoltzTraP2 26.3.1", "known_error": "In our tests on 28 metals, its plasma frequencies missed the measured ones by 13% in the median and were mostly too high, most of all in the magnets Fe and FeSn, at 1.7 and 2.6 times the measured."}, "notes": ["BoltzTraP2 interpolated the bands from 2050 irreducible k-points. The sums over the Fermi surface are at 300 K, without spin–orbit coupling. The plasma frequency is Drude's, unscreened. All electrons are taken to have one mean free path λ, which isn't calculated. Correlations that make electrons heavier are left out.", "The remaining notes are on the crystal's structure and ground state.", "r²SCAN puts grey tin, the reference for Sn, about 0.1 eV per atom too far below white tin, the metal (against the real difference in Mehl et al., arXiv:2010.07168). So a metal's formation energy can be about 0.1 eV too high for each Sn atom, as our fit to measured intermetallics also finds, with a wide scatter. That changes its energy above the hull only where elemental Sn is a competing phase."], "structure": {"cell": {"a": 6.256, "b": 12.781, "c": 6.288, "beta": 117.06}, "sites": [["Sr", "4e", 0, 0.134, 0.25], ["Ga", "4e", 0, 0.737, 0.25], ["Sn", "8f", 0.1553, 0.3983, 0.1281]], "relaxed_in": "r²SCAN", "starting_structure": "a calculated one from the Alexandria database"}, "values": {"plasma_frequency_eV": 3.45, "rms_fermi_velocity_1e5_m_per_s": 5.36, "resistivity_times_mean_free_path_1e-16_ohm_m2": 23.6, "lowest_plasma_frequency_eV": 3.08, "highest_plasma_frequency_eV": 3.9, "resistivity_times_mean_free_path_along_best_axis_1e-16_ohm_m2": 18.8, "resistivity_times_mean_free_path_along_worst_axis_1e-16_ohm_m2": 29.0}, "ground_state": {"method": "r²SCAN", "program": "dft", "energy_above_hull_meV_per_atom": 80, "magnetic_order": "none"}, "notes_on_the_results": {"notes": ["The plasma frequency is 3.90 eV at 13° from c, 3.30 along b and 3.08 at 13° from the normal to the bc plane, with a root mean square of 3.45. On their own k-mesh, these sums have 0.44 states per eV and atom at the Fermi level.", "The resistivity times λ is 18.8 × 10⁻¹⁶ Ω m² at 13° from c, 25.2 along b and 29.0 at 13° from the normal to the bc plane, with a harmonic mean of 23.6."]}, "run_times": {"this_property": ["r²SCAN single point with band energies, 7 runs (8 atoms, 240 k-points): from 12 s (bands at 276 k-points) to 32 s (bands at 2,050 k-points) on 16 vCPUs (AMD EPYC), summing to 2.0 min.", "BoltzTraP2, band interpolation and Boltzmann transport, 4 runs (8 atoms): from 4 s (4 bands, 107 irreducible k-points) to 34 s (6 bands, 2,050 irreducible k-points) on 4 vCPUs (AMD EPYC), summing to 54 s.", "Together these used 36 vCPU-minutes."]}}